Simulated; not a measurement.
{"formula": "Tl4BiBr7", "space_group": "C2/m", "property": "Bader charges", "method": {"name": "r²SCAN+rVV10, with Bader's analysis of the density", "program": "our DFT code", "known_error": "In our tests on over 100 crystals, our DFT code's and VASP's mean charges of an element differed by 0.01 e in the median, and by about 0.3 e at most, in perchlorates, where our DFT code's match a calculation with all the electrons."}, "notes": ["Sites are numbered by element in the order of the structure's list, and are given only where an element's atoms differ by 0.05 e or more.", "A Bader charge is not an oxidation state: in a salt it's usually smaller, and in an alloy it also counts how the atoms share the space.", "Our own script averages the atoms' charges, and gives any maximum of the density on a bond between two like atoms of a non-metal or metalloid to those atoms.", "The values leave out spin–orbit coupling.", "The remaining notes are on the crystal's structure and ground state.", "Without spin–orbit coupling, the gap in r²SCAN+rVV10 of a compound of Pb, Bi or Po can be far wider than the real one, as it is in PbTe and Bi₂Te₃.", "With spin–orbit coupling a gap in r²SCAN+rVV10 is usually too narrow, so it needn't be nearer the real one than the gap without."], "structure": {"cell": {"a": 20.221, "b": 5.59, "c": 7.539, "beta": 104.26}, "sites": [["Tl", "4i", 0.3031, 0, 0.7745], ["Tl", "4i", 0.4195, 0, 0.3628], ["Bi", "2a", 0, 0, 0], ["Br", "2b", 0, 0.5, 0], ["Br", "4i", 0.078, 0, 0.3682], ["Br", "4i", 0.126, 0, 0.8913], ["Br", "4i", 0.2728, 0, 0.34]], "relaxed_in": "r²SCAN+rVV10", "starting_structure": "a calculated one from the Alexandria database"}, "values": {"mean_charges_e": {"Tl": 0.68, "Bi": 1.51, "Br": -0.61}, "charges_of_unlike_sites_e": {"Tl1": 0.71, "Tl2": 0.66}, "mean_basin_volumes_Å3": {"Tl": 33.0, "Bi": 21.1, "Br": 37.1}}, "ground_state": {"method": "r²SCAN+rVV10", "program": "our DFT code", "energy_above_hull_meV_per_atom": 65, "magnetic_order": "none"}, "run_times": {"this_property": ["Our DFT code, r²SCAN+rVV10 single point with Bader charges (12 atoms, 120 k-points): 12 s on 16 vCPUs (Intel Xeon)."]}}